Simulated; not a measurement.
{"formula": "Cs4AcPa3O12", "space_group": "Im-3m", "property": "plasma frequency and Fermi velocity", "method": {"name": "r²SCAN", "program": "The DFT code and BoltzTraP2 26.3.1", "known_error": "In our tests on 28 metals, its plasma frequencies missed the measured ones by 13% in the median and were mostly too high, most of all in the magnets Fe and FeSn, at 1.7 and 2.6 times the measured."}, "notes": ["BoltzTraP2 interpolated the bands from 165 irreducible k-points. The sums over the Fermi surface are at 300 K, without spin–orbit coupling. The plasma frequency is Drude's, unscreened. All electrons are taken to have one mean free path λ, which isn't calculated. Correlations that make electrons heavier are left out.", "In reality an actinide's 5f bands are much changed by spin–orbit coupling and by correlation, which are left out, so these figures are only a rough guide wherever those bands reach the Fermi level.", "These are the figures of the magnetic order that is given, and can change much with that order.", "The remaining notes are on the crystal's structure and ground state.", "Few compounds of Pa have been made, so a missing competing phase is likelier than usual.", "Without a U, r²SCAN can turn an insulating oxide or halide with moments into a metal.", "r²SCAN can give a metal moments that are too large, or that the real one lacks, and can choose the wrong order."], "caution": "The crystal's structure or ground state is in some doubt; see the notes after the results.", "values": {"plasma_frequency_eV": 1.72, "rms_fermi_velocity_1e5_m_per_s": 2.25, "resistivity_times_mean_free_path_1e-16_ohm_m2": 41.0, "spin_polarisation_of_current_percent": -36}, "structure": {"cell": {"a": 9.04}, "sites": [["Cs", "8c", 0.25, 0.25, 0.25], ["Ac", "2a", 0, 0, 0], ["Pa", "6b", 0, 0.5, 0.5], ["O", "12d", 0.25, 0, 0.5], ["O", "12e", 0.273, 0, 0]], "relaxed_in": "r²SCAN", "starting_structure": "a calculated one from the Alexandria database"}, "ground_state": {"method": "r²SCAN", "program": "dft", "energy_above_hull_meV_per_atom": 66, "magnetic_order": "ferromagnetic", "kind_of_order_is_decided_in_this_method": false}, "notes_on_the_results": {"notes": ["The mean plasma frequency is 0.97 eV for the majority spin and 1.42 eV for the minority spin, which add in squares. In these sums the two spins have 0.14 and 0.27 states per eV and atom, with root-mean-square velocities of 2.19 and 2.29 × 10⁵ m/s. With one relaxation time, the current's spin polarisation is 36%, in favour of the minority spin.", "The remaining notes are on the crystal's structure and ground state.", "The magnetic order is undecided, since the lowest states are too close to rank with confidence.", "The ground state's Fermi level lies about 0.4 eV below a gap of about 3.3 eV, with 2 holes between them for every 20 atoms."]}, "run_times": {"this_property": ["r²SCAN single point with band energies, 7 runs (20 atoms, 7×7×7 k-mesh, spin-polarised): from 22 s (bands at 35 k-points) to 4.7 min (bands at 320 k-points) on 16 vCPUs, summing to 12 min.", "BoltzTraP2, band interpolation and Boltzmann transport, 4 runs (20 atoms, 18 bands): from 4 s (16 irreducible k-points) to 5 s (165 irreducible k-points) on 4 vCPUs (AMD EPYC), summing to 17 s.", "Together these used 3.2 vCPU-hours."]}}